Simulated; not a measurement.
{"formula": "Ca5Cu6O12", "space_group": "P2/c", "property": "surface energy and band edges", "of": {"face": "(0 1 0)", "terminations": ["3 Ca (out of 5 Ca), with 4 O at 1.23 Å, Cu6O4 at 1.59 Å, 4 O at 1.94 Å, 5 Ca at 3.17 Å, 2 O at 4.39 Å and 2 O at 4.49 Å beneath it as cut", "2 Ca (out of 5 Ca), with 2 O at 1.21 Å and 2 O at 1.31 Å beneath it as cut"]}, "method": {"name": "r²SCAN on a slab", "program": "dft", "known_error": "Magnets with a gap are untested, and on ten faces of other crystals ionisation energies were on average 0.8 eV too low in r²SCAN and 0.4 eV off in HSE06, and up to 1.7 and 1.1 too low."}, "notes": ["Those differ slightly, which adds to the error of any difference between the runs, and can by itself fail a check.", "The slab was started in the crystal's magnetic order, and no other was tried at the face.", "The moments are sizes, for each element's outermost atoms, however deep those lie. Each is within a sphere whose radius is about 0.4 of its atom's shortest bond, so a change in that bond at the face changes the value by that alone.", "The cut shares one plane's atoms unevenly between the two sides, and a face that ends in a whole plane can have very different values.", "The cut breaks 18.1 Ca–O (2.30 to 2.76 Å) bonds per nm², for the two new faces together.", "The slab's two sides differ, so its energy and stress are their means, and any pair of numbers is in the order of the terminations.", "The slab's atoms weren't shaken in DFT, so any distortion that orders the orbitals at the face may have been missed. In our tests with a U on six faces whose ions have a choice of orbitals, shaking lowered two surface energies, by 12 and 23%.", "The slab is bare and stoichiometric. A learned potential (PET-OMat) chose its cut and starting positions, from which r²SCAN relaxed it, with its middle held. A reconstruction may have been missed.", "The remaining notes are on the crystal's structure and ground state.", "r²SCAN can choose the wrong magnetic order, or give one to a crystal that really has none."], "caution": "Some of these results are doubtful; see the notes after them.", "structure": {"cell": {"a": 5.434, "b": 6.354, "c": 16.799, "beta": 104.76}, "sites": [["Ca", "2e", 0, 0.26, 0.25], ["Ca", "4g", 0.005, 0.2505, 0.452], ["Ca", "4g", 0.0126, 0.2443, 0.8545], ["Cu", "2b", 0.5, 0.5, 0], ["Cu", "2f", 0.5, 0.018, 0.25], ["Cu", "4g", 0.4929, 0.0126, 0.082], ["Cu", "4g", 0.494, 0.4828, 0.6655], ["O", "4g", 0.2485, 0.4407, 0.5649], ["O", "4g", 0.2513, 0.0613, 0.9771], ["O", "4g", 0.2524, 0.0496, 0.1527], ["O", "4g", 0.2637, 0.4568, 0.3929], ["O", "4g", 0.264, 0.4693, 0.7323], ["O", "4g", 0.2704, 0.0038, 0.8117]], "relaxed_in": "r²SCAN", "starting_structure": "a calculated one from the Materials Project", "slab": {"atoms": 276, "thickness_A": 19.1, "surface_cell": {"a": 10.87, "b": 16.8, "gamma": 75.2}}}, "values": {"mean_surface_energy_J_per_m2": 1.17, "ionisation_energy_eV": [1.42, 2.38], "electron_affinity_eV": [1.26, 2.23], "mean_tensile_surface_stress_averaged_over_directions_N_per_m": -0.1, "outer_atoms_move_out_from_slab_middle_A": [{"Ca": -0.36}, {"Ca": -0.34}], "moment_within_spheres_of_topmost_atoms_μB": [{"Cu": {"least": 0.06, "greatest": 0.63}}, {"Cu": 0.01}], "their_moment_within_spheres_in_the_crystal_μB": [{"Cu": {"least": 0.06, "greatest": 0.61}}, {"Cu": 0.35}]}, "ground_state": {"method": "r²SCAN", "program": "dft", "energy_above_hull_meV_per_atom": 14, "magnetic_order": "antiferromagnetic"}, "notes_on_the_results": {"notes": ["The ionisation energy lies outside the usual range, so it may be wrong.", "HSE06 wasn't run on this slab, and so gives no band edges, but it gives the crystal a gap of 0.87 eV.", "The remaining notes are on the crystal's structure and ground state.", "Without a U, the gap in r²SCAN of a compound with moments on an open d shell can be several times too narrow."]}, "run_times": {"this_property": ["The learned potential PET-OMat, first guess at the structure, which DFT may not use (92 atoms): 10 s on 4 vCPUs (Intel Xeon).", "The learned potential PET-OMat, screening and relaxations of candidate slabs, 5 runs: from 10 s (at most 96 atoms) to 9.2 min (at most 194 atoms, 6 faces) on 16 vCPUs, summing to 20 min.", "r²SCAN relaxation in a fixed cell, 4 runs (spin-polarised, cell with vacuum): from 6.3 min (92 atoms, 12 k-points, 6 steps) to 14 min (184 atoms, 4 k-points, 7 steps) on 16 vCPUs (AMD EPYC), summing to 42 min.", "r²SCAN relaxation in a fixed cell, 5 runs (spin-polarised, cell with vacuum): from 11 min (276 atoms, 6 k-points, 6 steps) to 80 min (276 atoms, 9 k-points, 8 steps) on 32 vCPUs, summing to 2.1 h.", "r²SCAN single point, 4 runs (spin-polarised, cell with vacuum): from 13 min (184 atoms, 15 k-points) to 65 min (184 atoms, 45 k-points) on 32 vCPUs, summing to 2.1 h.", "r²SCAN single point, 12 runs (spin-polarised): from 76 s (92 atoms, 6 k-points, cell with vacuum) to 18 min (184 atoms, 15 k-points, cell with vacuum) on 16 vCPUs (AMD EPYC), summing to 1.7 h.", "r²SCAN single point, out of memory, 2 runs (276 atoms, 20 k-points, spin-polarised, cell with vacuum): 23 to 39 s each on 16 vCPUs (AMD EPYC).", "r²SCAN single point with band energies, 5 runs (spin-polarised): from 38 s (92 atoms, 4 k-points, bands at 1 k-point) to 63 min (184 atoms, 15 k-points, bands at 17 k-points, cell with vacuum) on 16 vCPUs, summing to 2.1 h.", "HSE06 single point with band energies, 2 runs (92 atoms, 4 k-points, spin-polarised): 4.2 min (bands at 1 k-point) and 9.1 min (bands at 5 k-points) on 32 vCPUs (Intel Xeon).", "PBEsol+U single point, 2 runs (92 atoms, 4 k-points, spin-polarised): 20 to 27 s each on 16 vCPUs (AMD EPYC).", "PBEsol+U search for the lowest filling of the orbitals (92 atoms, 4 k-points, spin-polarised, light settings): 6.8 min on 16 vCPUs (AMD EPYC).", "HSE06 single point with band energies (92 atoms, 4 k-points, bands at 1 k-point, spin-polarised): 30 min on 32 vCPUs (Intel Xeon).", "HSE06 single point, unfinished, 2 runs (92 atoms, 6 k-points, spin-polarised, cell with vacuum): 20 h each on 32 vCPUs (AMD EPYC).", "r²SCAN single point (92 atoms, 15 k-points, spin-polarised, cell with vacuum): 20 min on 16 vCPUs (AMD EPYC).", "HSE06 single point, with its SCF unconverged (92 atoms, 6 k-points, spin-polarised, cell with vacuum): 27 min on 32 vCPUs (AMD EPYC).", "Together these used 1539 vCPU-hours.", "These runs were for 5 cuts of its faces together."]}}